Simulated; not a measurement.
{"formula": "Zn2Sc2O5", "space_group": "R3m", "property": "Pockels effect", "method": {"name": "r²SCAN perturbation theory for χ⁽²⁾, the Raman tensors, the Born charges and the vibrations at Γ, in a clamped cell at 0 K and at low optical frequency", "program": "The DFT code, with our own scripts for combining those by Veithen, Gonze and Ghosez's formula", "known_error": "In our tests on ten bulk crystals with gaps over 1.5 eV in r²SCAN, a main entry was typically 16% from the measured one and 0.6 to 1.3 times it, but three or four times off against films of AlN and GaN, and other entries were rougher."}, "notes": ["r is in Voigt's notation, with x along a and z along c. Symmetry gives the entries that aren't listed, and all change sign in the inverted crystal.", "Each largest value is over all polarisations of the light and directions of the field. The field's sense, which isn't given, is the one that makes r positive, and its parts' signs follow that.", "A field E changes the refractive index n by −n³rE/2.", "r²SCAN can make the gap of an oxide of Zn far too narrow and the electrons' response too large, as in our tests it made ZnO's d₃₃ three times what Zu et al. (arXiv:2304.14532) measured.", "The remaining notes are on the crystal's structure and ground state.", "The gap in r²SCAN is typically 20 to 30% too narrow, by our tests."], "values": {"largest_r_pm_per_V": 1.32, "largest_n3r_pm_per_V": 11.2, "largest_n3r_over_the_permittivity_along_the_field_pm_per_V": 0.71, "of_the_largest_r": {"light_polarised": "at θ = 84° from z and φ = 30° from x", "field": "at θ = 85° from z and φ = 30° from x", "electrons_part_pm_per_V": 0.89, "ions_part_pm_per_V": 0.43, "clamped_permittivity_along_the_field": 15.8, "vibrations_that_give_most": [{"frequency_cm-1": 690, "part_pm_per_V": 0.47, "kinetic_energy": "76% on O and 24% on Sc"}, {"frequency_cm-1": 359, "part_pm_per_V": 0.34, "kinetic_energy": "90% on O"}, {"frequency_cm-1": 260, "part_pm_per_V": -0.24, "kinetic_energy": "66% on O and 33% on Sc"}]}, "r_pm_per_V": {"r22": 1.3, "r33": 0.48, "r51": -0.14, "r13": -0.12}, "electrons_parts_pm_per_V": {"r22": 0.89, "r33": 0.17, "r51": -0.04, "r13": -0.04}, "ions_parts_pm_per_V": {"r22": 0.41, "r33": 0.3, "r51": -0.1, "r13": -0.08}, "refractive_indices_for_light_polarised": {"across c": 2.04, "along c": 1.993}}, "structure": {"cell": {"a": 3.341, "c": 34.065}, "sites": [["Zn", "3a", 0, 0, 0], ["Zn", "3a", 0, 0, 0.1607], ["Sc", "3a", 0, 0, 0.4138], ["Sc", "3a", 0, 0, 0.5801], ["O", "3a", 0, 0, 0.0808], ["O", "3a", 0, 0, 0.2181], ["O", "3a", 0, 0, 0.3516], ["O", "3a", 0, 0, 0.4765], ["O", "3a", 0, 0, 0.9427]], "relaxed_in": "r²SCAN", "starting_structure": "a calculated one from the Alexandria database"}, "ground_state": {"method": "r²SCAN", "program": "dft", "energy_above_hull_meV_per_atom": 106, "magnetic_order": "none"}, "notes_on_the_results": {"notes": ["The electrons' response keeps r²SCAN's own gap, which is about 3.1 eV on its k-mesh, though a mesh can miss the band edges. The cell is clamped, as above its acoustic resonances, so the part that a piezoelectric strain adds is left out.", "The product n³r is largest for about the same light and field as r.", "The ratio of n³r to the clamped permittivity along the field is largest for about the same light and field as r."]}, "run_times": {"this_property": ["r²SCAN DFPT Raman tensors and χ⁽²⁾ with their ground state (9 atoms, 5×5×5 k-mesh, 8×8×8 k-mesh for the density and further k-points of its own for the field's response): 50 s on 16 vCPUs (AMD EPYC).", "r²SCAN DFPT Γ-point phonons, permittivity and Born charges with their ground state (9 atoms, 100 k-points, further k-points of its own for the field's response): 31 s on 4 vCPUs (Intel Xeon 6975P-C).", "Together these used 15 vCPU-minutes."]}}